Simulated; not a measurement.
{"formula": "CH3Cl3Te", "space_group": "P2_1/c", "property": "Bader charges", "method": {"name": "r²SCAN+rVV10, with Bader's analysis of the density", "program": "our DFT code", "known_error": "In our tests on over 100 crystals, our DFT code's and VASP's mean charges of an element differed by 0.01 e in the median, and by about 0.3 e at most, in perchlorates, where our DFT code's match a calculation with all the electrons."}, "notes": ["Sites are numbered by element in the order of the structure's list, and are given only where an element's atoms differ by 0.05 e or more.", "A Bader charge is not an oxidation state: in a salt it's usually smaller, and in an alloy it also counts how the atoms share the space.", "Our own script averages the atoms' charges, and gives any maximum of the density on a bond between two like atoms of a non-metal or metalloid to those atoms.", "The values leave out spin–orbit coupling.", "The remaining notes are on the crystal's structure and ground state.", "The gap in r²SCAN+rVV10 is typically 20 to 30% too narrow, by our tests."], "structure": {"cell": {"a": 10.332, "b": 6.287, "c": 10.613, "beta": 121.32}, "sites": [["C", "4e", 0.2196, 0.0409, 0.0411], ["H", "4e", 0.1731, 0.582, 0.4567], ["H", "4e", 0.132, 0.1426, 0.0363], ["H", "4e", 0.3061, 0.1335, 0.037], ["Te", "4e", 0.3254, 0.6186, 0.7473], ["Cl", "4e", 0.1569, 0.0359, 0.3119], ["Cl", "4e", 0.1596, 0.5835, 0.1445], ["Cl", "4e", 0.4964, 0.2467, 0.3648]], "relaxed_in": "r²SCAN+rVV10", "starting_structure": "a measured one from the Crystallography Open Database"}, "values": {"mean_charges_e": {"C": -0.39, "H": 0.1, "Te": 1.66, "Cl": -0.52}, "charges_of_unlike_sites_e": {"Cl1": -0.49, "Cl2": -0.49, "Cl3": -0.6}, "mean_basin_volumes_Å3": {"C": 11.9, "H": 6.3, "Te": 21.5, "Cl": 31.6}}, "ground_state": {"method": "r²SCAN+rVV10", "program": "our DFT code", "energy_above_hull_meV_per_atom": 8, "magnetic_order": "none"}, "run_times": {"this_property": ["Our DFT code, r²SCAN+rVV10 single point with Bader charges (32 atoms, 72 k-points): 19 s on 16 vCPUs (AMD EPYC)."]}}